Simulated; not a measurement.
{"formula": "CaLa3Te4", "space_group": "Cmmm", "property": "relaxed structure and formation energy", "method": {"name": "r²SCAN+rVV10", "program": "dft", "known_error": "On compounds with a large volume per atom in our tests, it missed measured formation enthalpies by 0.06 eV per atom and volumes by 1.7% on average. Its competing phases and elements may have used any of our builds. Put on one zero, their energies agreed within 0.13 meV per atom in nine of ten, but about one magnetic run in fifty ended in another state."}, "notes": ["A learned potential took the relaxation's first steps, and DFT finished it. No distortion of lower symmetry was looked for, except any that an order of spins or orbitals brings, so the crystal may be unstable against one.", "The values with spin–orbit coupling rest on a further run, with no atom moved. All the others leave it out.", "The hull is built from a list of measured and predicted phases of these elements, in the same method. Most of those were relaxed by a learned potential and then loosely by DFT, which in a few left the potential's cell as it was.", "The states at the Fermi level are averaged over about 0.1 eV.", "A label such as La1 counts that element's sites, in the structure's order.", "The formation energy is relative to fcc Ca, double hcp La and trigonal Te.", "Our list of phases has no other structure of this formula, so none was compared."], "structure": {"cell": {"a": 9.126, "b": 12.865, "c": 4.531}, "sites": [["Ca", "2a", 0, 0, 0], ["La", "2b", 0.5, 0, 0], ["La", "4f", 0.25, 0.25, 0.5], ["Te", "4h", 0.2422, 0, 0.5], ["Te", "4i", 0, 0.2456, 0]], "relaxed_in": "r²SCAN+rVV10", "before_relaxation": {"source": "a calculated one from the Alexandria database", "space_group": "Cmmm", "cell": {"a": 9.183, "b": 12.912, "c": 4.542}, "sites": [["Ca", "2a", 0, 0, 0], ["La", "2b", 0.5, 0, 0], ["La", "4f", 0.25, 0.25, 0.5], ["Te", "4h", 0.2431, 0, 0.5], ["Te", "4i", 0, 0.246, 0]]}}, "values": {"formation_energy_eV_per_atom": -1.838, "energy_above_hull_meV_per_atom": 25, "cohesive_energy_eV_per_atom": 4.95, "band_gap_eV": 0.0, "states_at_fermi_level_per_eV_per_atom": 0.54, "unenhanced_sommerfeld_coefficient_mJ_per_K2_per_mol_of_atoms": 1.28, "density_g_per_cm3": 6.04, "volume_Å3_per_atom": 33.25, "magnetic_order": "none", "formation_energy_with_spin_orbit_eV_per_atom": -1.831, "band_gap_with_spin_orbit_eV": 0.0, "states_at_fermi_level_with_spin_orbit_per_eV_per_atom": 0.55, "dimensions_of_bonding": 3, "is_polar": false, "nearest_neighbours_Å": {"Ca–Te": 3.16, "La–Te": 3.22}, "neighbours": {"Ca": "6 Te at 3.16 Å [CaTe₆ octahedron]", "La1": "6 Te at 3.27 Å [LaTe₆ octahedron]", "La2": "6 Te at 3.22 Å [LaTe₆ octahedron]", "Te1": "2 Ca at 3.16 Å and 4 La (2 at 3.22 and 2 at 3.27 Å)", "Te2": "1 Ca at 3.16 Å and 5 La (4 at 3.22 and 1 at 3.27 Å)"}, "lowest_mixture_of_other_formulas": [{"formula": "LaTe", "space_group": "Fm-3m", "share_of_atoms": 0.75, "formation_energy_eV_per_atom": -1.842, "structure_is_from": "the Materials Project"}, {"formula": "CaTe", "space_group": "Fm-3m", "share_of_atoms": 0.25, "formation_energy_eV_per_atom": -1.927, "structure_is_from": "the Materials Project"}], "energy_above_that_mixture_meV_per_atom": 25}, "notes_on_the_results": {"notes": ["Through its 6 Te, Ca shares edges with 2 Ca and 10 La, and corners with 6 La. Through its 6 Te, La1 shares edges with 2 Ca and 10 La, and corners with 6 Ca. Through its 6 Te, La2 shares edges with 4 Ca and 8 La, and corners with 6 La (La–Te–La 177 to 178°).", "The relaxed crystal is itself among the listed phases, one from Alexandria.", "No lower state came from starting with parallel or opposed spins."]}, "run_times": {"relaxation_and_ground_state": ["The learned potential PET-MAD, first guess at the structure, which DFT may not use (8 atoms): 11 s on 4 vCPUs (AMD EPYC).", "r²SCAN+rVV10 single point, 13 runs: from 7 s (8 atoms, 128 k-points, light settings) to 55 s (16 atoms, 4×4×4 k-mesh, spin-polarised, light settings) on 4 vCPUs, summing to 5.2 min.", "r²SCAN+rVV10 relaxation (8 atoms, 144 k-points, 4 steps): 17 s on 4 vCPUs (Intel Xeon 6975P-C).", "r²SCAN+rVV10 relaxation (8 atoms, 336 k-points, 4 steps): 4 s on one H100 GPU.", "r²SCAN+rVV10 single point with band energies (8 atoms, 180 k-points, bands at 156 k-points): 50 s on 4 vCPUs (Intel Xeon 6975P-C).", "r²SCAN+rVV10 single point with density of states (8 atoms, 105 k-points, 840-point k-mesh for the density of states): 38 s on 4 vCPUs (Intel Xeon Platinum 8259CL).", "r²SCAN+rVV10+SOC single point with density of states (8 atoms, 105 k-points, 840-point k-mesh for the density of states): 39 s on 16 vCPUs (AMD EPYC).", "Together these used 39 vCPU-minutes and 4 s of an H100."]}}